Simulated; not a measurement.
{"formula": "Ru3P2", "space_group": "P-3m1", "property": "Mössbauer parameters", "of": {"nucleus": "99Ru"}, "method": {"name": "r²SCAN", "program": "dft", "known_error": "In our tests its isomer shifts missed 11 measured ones by 0.06 mm/s on average, of a range of 1.9."}, "notes": ["The parameters are for atoms at rest. Velocities are for the γ ray of 89.4 keV. The coupling is eQVzz, for the excited level's tabulated quadrupole moment Q of +231 mb (Stone, IAEA, INDC(NDS)-0833, 2021). A site's number counts its element's sites in the structure's order.", "The isomer shift is against Ru metal, from the density at the nucleus by a straight line that is fitted to the measured shifts of 11 sites. Four of those are complex ions, which we calculated in salts of our own choice. We haven't compared this nucleus's calculated couplings with measured ones."], "values": {"sites": {"Ru1": {"isomer_shift_mm_per_s": -0.65, "quadrupole_coupling_mm_per_s": -0.05, "Vzz_1e21_V_per_m2": -0.58, "asymmetry": 0, "Vzz_axis": "along c"}, "Ru2": {"isomer_shift_mm_per_s": -0.42, "quadrupole_coupling_mm_per_s": -0.21, "Vzz_1e21_V_per_m2": -2.71, "asymmetry": 0, "Vzz_axis": "along c (towards a neighbouring P)"}}, "mean_isomer_shift_mm_per_s": -0.5}, "structure": {"cell": {"a": 3.791, "c": 5.528}, "sites": [["Ru", "1a", 0, 0, 0], ["Ru", "2d", "1/3", "2/3", 0.3375], ["P", "2d", "1/3", "2/3", 0.7674]], "relaxed_in": "r²SCAN", "starting_structure": "a calculated one from the Alexandria database"}, "ground_state": {"method": "r²SCAN", "program": "dft", "energy_above_hull_meV_per_atom": 0, "magnetic_order": "none"}, "notes_on_the_results": {"notes": ["By Löwdin's projections, Ru1's d orbitals hold 7.48 electrons, and dxy + dx²−y² − (dxz + dyz)/2 − dz² is +0.06, with z along the axis of Vzz; Ru2's d orbitals hold 7.48 electrons, and dxy + dx²−y² − (dxz + dyz)/2 − dz² is −0.04, with z along the axis of Vzz. These counts move charge from anions to cations, so they compare only between sites with like neighbours, and to about 0.03 electron. A positive imbalance makes Vzz more positive, but uneven p orbitals, which aren't counted, often outweigh it."]}, "run_times": {"this_property": ["r²SCAN single point with electric field gradients (5 atoms, 7,260 k-points): 10 s on 16 vCPUs (AMD EPYC).", "r²SCAN single point with electric field gradients (5 atoms, 3,468 k-points): 20 s on 4 vCPUs (AMD EPYC).", "r²SCAN single point (5 atoms, 1,521 k-points): 9 s on 4 vCPUs (AMD EPYC).", "Together these used 4.6 vCPU-minutes."]}}